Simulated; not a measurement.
{"property": "XPS core-level shifts at a defect", "host": "bixbyite In₂O₃", "formula": "In2O3", "space_group": "Ia-3", "defect": "Ni on a site of In", "symbol": "Ni_In(+1)", "charge": 1, "series": ["Core-level shifts of the host's atoms around a guest on a site of In in bixbyite In₂O₃"], "method": "Every value is calculated by DFT, and not measured, in the plane-wave PAW program VASP 6.6.1. The cell has 160 sites, on a lattice from r²SCAN in our DFT code, with one mean-value k-point, a cutoff of 410 eV, a finer grid for the density than usual and the PAW files In_d, Ni and O. The start is the lowest state of this charge in an earlier search of many sites, shapes and spins, in r²SCAN and HSE06. Its relaxation is in the meta-GGA r²SCAN, as a closed shell. That state's bonds, charges and core levels are used to choose at most three atoms, within 5.5 Å of the defect. On that structure, r²SCAN, the screened hybrid HSE06 and the GGA PBEsol give each one's binding energy as the difference of two total energies (ΔSCF), without and with a whole core hole. Its electron leaves the cell, the valence electrons relax, and the atoms and the other core electrons are held. The hole has no spin, and there is no spin–orbit coupling. Such an energy holds a constant of the PAW file, so only its shift is given, from a reference in the same supercell. Our own code aligns each cell with the perfect one by its far atoms' core levels, and takes out the potential of a charged defect's images, as Kumagai and Oba's point charges (Phys. Rev. B 89, 195205) in the crystal's calculated static permittivity. Bader charges are from critic2, with the smooth valence density summed in the whole density's basins, so they can differ from all-electron ones. The warm-ups start from neutral atoms' density, which in a charged cell draws a harmless warning from VASP's mixer (BRMIX).", "definitions": "A positive shift is to a higher binding energy. It's that between two peaks of one sample, with one Fermi level, in the limit of few defects. A defect that moves the Fermi level also moves all the peaks together, which isn't counted. A charged defect's own potential is counted, with no screening by free carriers or by a nearby defect of the other sign. The initial-state part is from the Kohn–Sham core level in the ground state, and the screening part is the rest, which is negative where the electrons screen the hole better than at the reference. The final state is the one that an SCF with a closed shell reached, and there are no satellites, widths or intensities. Few atoms lie beside a dilute defect, so a shift doesn't show that its peak could be seen. A small v is a vacancy.", "lab_check": "This method missed its lab check, whose mark was a mean miss of 25%. On 36 shifts of a host's atom with one or two known bonds changed, r²SCAN's mean miss was 0.63 eV, or 56% of the measured shifts' mean size (59% in HSE06 and 52% in PBEsol). Of the 34 that were measured at 0.3 eV or more, it gave 33 the right sign and 1 almost no shift, but it gave the smaller shift of Si–H in silicon the wrong sign. All are lines of O, C, Si, Ge or As, so no metal's line was checked, and none was measured at a lone defect in a bulk crystal. They are of the same bond at a surface, at an interface or in a film, where its strain, screening and charge differ. Our shift was too large in 13 of the 14 where our defect was charged (mostly O–H), and too small in 15 of the 22 where it was neutral. On 6 shifts between two forms of a guest, mostly in heavily doped or implanted samples, r²SCAN's mean miss was 2.55 eV (89%), with every sign right. Most of that miss is from two shifts in SiO₂ between forms of opposite charge, which it made about 2.5 times too large.", "known_error": "In our tests in r²SCAN, a cell about twice as large moved 35 shifts at 16 charged defects by a mean 0.02 eV (1.5% of their mean size) and at most 0.08, and 12 shifts at 6 neutral ones by a mean 0.04 eV (6%) and at most 0.15, at a deep defect in silicon. A cutoff of 600 eV with harder PAW files for the light elements moved 20 shifts by a mean 0.01 eV (0.7%). Like atoms' core levels in the perfect cells differ by up to 0.04 eV, and mostly by under 0.01, so a shift of under 0.1 eV means little. Searching 47 defects again, with three times the random moves, found a state that was over 0.1 eV lower at 5 of their 154 stable charges (3%), all in oxides.", "notes": ["Ni's own line isn't given, as this defect is the reference for Ni's other forms in this crystal."], "lines": [{"line": "O 1s", "atom": "O6", "which": "the O whose bonds the defect changes most, or one of several such, which is on or near a site of its own, 1.9 Å from the nearest part of the defect", "neighbours_in_r²SCAN": "1 Ni at 1.94 Å and 3 In at 2.21 to 2.27 Å", "Bader_charge_in_r²SCAN_e": -1.13, "against": "the line of O in the perfect crystal", "shift_eV": {"r²SCAN": 0.32, "HSE06": 0.37, "PBEsol": 0.33}, "agreement_between_methods": "The three methods agree on the sign. They span 0.05 eV, or 15% of their mean size.", "parts_in_r²SCAN_eV": {"initial_state": 0.81, "screening": -0.49}, "alignment_and_images_included_in_r²SCAN_eV": 0.2, "reference_sites_in_r²SCAN": [{"neighbours": "4 In at 2.13 to 2.23 Å", "Bader_charge_e": -1.29}]}, {"line": "In 3d", "atom": "In15", "which": "of the In at and around the defect, the one with the largest initial-state shift, which is on or near a site of its own, 3.8 Å from the nearest part of the defect", "neighbours_in_r²SCAN": "6 O at 2.11 to 2.23 Å", "Bader_charge_in_r²SCAN_e": 1.93, "against": "the line of In on the same kind of site in the perfect crystal", "shift_eV": {"r²SCAN": 0.34, "HSE06": 0.35, "PBEsol": 0.32}, "shift_from_the_mean_line_of_all_its_sites_eV": {"r²SCAN": 0.35, "HSE06": 0.36, "PBEsol": 0.33}, "agreement_between_methods": "The three methods agree on the sign. They span 0.03 eV, or 9% of their mean size.", "parts_in_r²SCAN_eV": {"initial_state": 0.4, "screening": -0.06}, "alignment_and_images_included_in_r²SCAN_eV": 0.19, "reference_sites_in_r²SCAN": [{"share": 0.25, "neighbours": "6 O at 2.18 Å", "Bader_charge_e": 1.94, "shift_from_the_mean_eV": -0.04}, {"is_this_atom's": true, "share": 0.75, "neighbours": "6 O at 2.13 to 2.23 Å", "Bader_charge_e": 1.94, "shift_from_the_mean_eV": 0.01}]}], "structure_in_r²SCAN": {"shape": "One Ni lies on a 6-fold site of In, with 6 O at 1.94 Å. The site of In that holds Ni is of kind 1 of 2, which has 6 O at 2.18 Å in the perfect crystal.", "largest_force_eV_per_Å": 0.03, "nearest_and_most_shifted_atoms": {"columns": "atom, x, y and z (Å from the defect's middle), Bader charge (e), and initial-state shift (eV; In 3d and O 1s) from its own site in the perfect crystal, or for one of the defect's own atoms from its reference", "rows": ["Ni1 0.000 0.000 0.000 +1.47 –", "O2 -1.250 0.793 -1.253 -1.13 +0.81", "O3 1.255 1.250 -0.793 -1.13 +0.81", "O4 -1.254 -1.249 0.793 -1.13 +0.81", "O5 1.251 -0.793 1.254 -1.13 +0.81", "O6 0.794 -1.255 -1.250 -1.13 +0.81", "O7 -0.794 1.255 1.250 -1.13 +0.81", "In8 2.147 0.036 -2.497 +1.93 +0.38", "In9 -0.036 2.497 -2.147 +1.93 +0.38", "In10 0.037 -2.496 2.147 +1.93 +0.38", "In11 -2.497 2.147 0.036 +1.93 +0.38", "In12 -2.147 -0.036 2.497 +1.93 +0.38", "In13 2.497 -2.147 -0.036 +1.93 +0.38", "In14 -2.513 -2.866 -0.033 +1.93 +0.40", "In15 0.033 2.513 2.866 +1.93 +0.40", "In16 -0.033 -2.513 -2.866 +1.93 +0.40", "O17 0.959 1.428 -3.683 -1.28 +0.42", "O18 -3.683 0.959 1.429 -1.28 +0.42"]}, "primitive_cell_Å": ["5.0785 5.0785 5.0785", "5.0785 -5.0785 -5.0785", "-5.0785 5.0785 -5.0785"], "supercell_matrix": [[-1, 1, 0], [-1, -1, -2], [-1, -2, -1]], "nearest_image_Å": 14.4}, "run_times": ["r²SCAN relaxation in VASP, with core levels and a triplet's single point (160 atoms): 1,919 s on 16 vCPUs (AMD EPYC).", "r²SCAN relaxation of the perfect cell in VASP, with core levels (160 atoms): 517 s on 16 vCPUs (AMD EPYC).", "r²SCAN single point in VASP, and its Bader charges in critic2, 2 runs (160 atoms): 1,080 to 1,088 s each on 16 vCPUs (AMD EPYC, Intel Xeon).", "r²SCAN single points without a core hole and with each, in VASP, from a semilocal warm-up, 3 runs (160 atoms): 1,554 to 2,325 s each on 16 vCPUs (AMD EPYC, Intel Xeon).", "HSE06 single point without a core hole, in VASP, from a semilocal warm-up, 2 runs (160 atoms): 2,086 to 2,826 s each on 16 vCPUs (AMD EPYC).", "HSE06 single point with a core hole, in VASP, from a semilocal warm-up, 5 runs (160 atoms): 1,771 to 5,937 s each on 16 vCPUs (AMD EPYC, Intel Xeon).", "PBEsol single points without a core hole and with each, in VASP, from a semilocal warm-up, 3 runs (160 atoms): 456 to 1,677 s each on 16 vCPUs (AMD EPYC).", "PBEsol single point without a core hole, in VASP, from a semilocal warm-up (160 atoms): 293 s on 16 vCPUs (Intel Xeon)."]}